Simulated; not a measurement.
{"formula": "HfCoSb", "space_group": "F-43m", "property": "point defect", "of": {"defect": "Co vacancy"}, "method": {"name": "HSE06 supercell at one k-point, with the atoms held where r²SCAN left them after a search in PBEsol, and corrected for its size", "program": "VASP 6.6.1, with our DFT code for the band gap and the permittivities, and pydefect 0.10.1 for the correction"}, "notes": ["Charges from +3 to −1 were calculated, in a supercell of 48 atoms whose images lie 10.4 Å apart. There, at one mean-value k-point, away from Γ, VASP relaxed eleven defect structures with PBEsol, and then, with r²SCAN, the best at each charge that the defect held. A relaxation stops, often at its first step in the second functional, once it is predicted to gain under 4 meV more in the first or 8 meV in the second, and that gain is counted. One that runs out of steps may have up to 50 meV left. The size correction (after Kumagai and Oba) uses a static permittivity of 24.", "Each charge's spin was chosen at a k-point that splits degenerate levels, and in PBEsol unless another came close there, so a higher one may be the true one.", "HSE06 may make the gap of a non-magnetic compound of Co far too wide, as it does pyrite's by over 1 eV, so levels may lie nearer one edge or both than is given.", "The remaining notes are on the crystal's structure and ground state.", "The gap in r²SCAN is typically 20 to 30% too narrow, by our tests."], "caution": "Some of these results are doubtful; see the notes after them.", "structure": {"cell": {"a": 6.028}, "sites": [["Hf", "4a", 0, 0, 0], ["Co", "4c", 0.25, 0.25, 0.25], ["Sb", "4b", 0.5, 0.5, 0.5]], "relaxed_in": "r²SCAN", "starting_structure": "a calculated one from the Open Quantum Materials Database"}, "values": {"host_band_gap_eV": 1.48}, "ground_state": {"method": "r²SCAN", "program": "our DFT code", "energy_above_hull_meV_per_atom": 0, "magnetic_order": "none"}, "notes_on_the_results": {"notes": ["VASP then ran HSE06 on four of the defect's structures and on the perfect cell, with the atoms held. Those are the states that were stable in r²SCAN or might become so, and the hybrid hasn't tested any other charge. The valence-band top is the perfect cell's highest level, moved by r²SCAN's step from its k-point to the true top, and the gap of 1.5 eV is HSE06's by our DFT code. These values leave out spin–orbit coupling, which narrows the ground state's gap by 0.03 eV.", "A carrier is widely spread in the hybrid. In so small a cell its exchange with itself and the size correction then make its level too deep, so that isn't settled.", "A charge of +3 isn't counted, since its last carriers may belong to the host, and stay near the defect only in so small a cell. But it may be a real state of the defect.", "As the Fermi level rises through the gap, the defect's charge seems to go from +3 to +2, then +1, then 0. (+3/+2) isn't settled, and came out 0.30 eV above the valence-band top and 1.17 eV below the conduction-band bottom. (+2/+1) isn't settled, and came out 0.42 eV above the valence-band top and 1.06 eV below the conduction-band bottom. (+1/0) isn't settled, and came out 1.32 eV above the valence-band top and 0.16 eV below the conduction-band bottom. No negative state was found to be stable in the gap.", "Counting from the valence-band top, the study from r²SCAN's energies, in the same gap, has (+1/0) shallow, about 0.034 eV from the conduction-band bottom by a hydrogen-like model.", "At a charge of +1, its 4 nearest Hf (at first 2.61 Å away) move about 0.05 Å inwards, and its 4 nearest Sb (at first 2.61 Å away) move by under 0.05 Å on average. At a charge of 0, with one unpaired electron, its 4 nearest Hf (at first 2.61 Å away) move about 0.1 Å inwards, and its 4 nearest Sb (at first 2.61 Å away) move by under 0.05 Å on average. At a charge of +2, with one unpaired electron and 58% of the atoms' spin on two Co, its 4 nearest Hf (at first 2.61 Å away) move about 0.05 Å inwards, and its 4 nearest Sb (at first 2.61 Å away) move about 0.05 Å outwards. At a charge of +3, with two unpaired electrons and 61% of the atoms' spin on three Co, its 4 nearest Hf (at first 2.61 Å away) move about 0.05 Å inwards, and its 4 nearest Sb (at first 2.61 Å away) move about 0.05 Å outwards.", "At a charge of +3, HSE06 leaves a force of 0.8 eV/Å, net of any in the perfect cell, on an atom, so that state might gain up to some tenths of an eV by relaxing. At a charge of 0 a carrier has a wide orbital, which in so small a cell gains up to 0.15 eV too much by exchange with itself, so it may be bound that much less.", "At a charge of +3 the host's own atoms have taken moments in the hybrid, which the runs without spin lack. That can make it far too stable, so these levels and energies can't be trusted."], "on_the_method": {"known_error": "This sort of defect wasn't checked systematically, but donors' levels deeper than 0.1 eV were 0.3 eV from measured ones on average, and anion vacancies' 0.5 eV."}}, "run_times": {"this_property": ["Our DFT code, r²SCAN single point (3 atoms, 6×6×6 k-mesh): 4 s on 4 vCPUs (Intel Xeon).", "Our DFT code, HSE06 single point with band energies (3 atoms, 7×7×7 k-mesh, bands at 4 k-points): 31 s on 16 vCPUs (Intel Xeon).", "Our DFT code, r²SCAN single point with band energies (3 atoms, 7×7×7 k-mesh, bands at 4 k-points): 3 s on 4 vCPUs (Intel Xeon).", "Our DFT code, r²SCAN DFPT Γ-point phonons, permittivity and Born charges with their ground state (3 atoms, 7×7×7 k-mesh, further k-points of its own for the field's response): 13 s on 4 vCPUs (AMD EPYC).", "pydefect, finite-size charge corrections, 15 runs: 1 to 3 s each on 4 vCPUs (AMD EPYC), summing to 30 s.", "Its runs, timed or not, include those on the perfect crystal, and the semilocal search for the defect's structures."]}}